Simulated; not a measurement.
{"formula": "NaBaPdH3", "space_group": "P6_3/mmc", "property": "phonon spectrum", "method": {"name": "harmonic phonons by finite displacements in r²SCAN", "program": "Our DFT code for the forces and phonopy 4.13 for the interpolation, with our own scripts for the force constants and sums", "known_error": "In our tests of r²SCAN on insulators without moments, the highest optical frequency at Γ, without any longitudinal shift, was typically 1.3% from the measured one (91 crystals) and the entropy at 298 K 1.2% (62), with nine in ten within about 6 and 4%, but one soft polar mode was 30% too low."}, "notes": ["The force constants are from frozen waves at 4 distinct wavevectors, on a superlattice that is at least 12 Å across.", "The LO–TO splitting is from Born charges and ε∞ found by perturbation theory in our DFT code with r²SCAN.", "The sums over the modes are given whether or not the crystal survives to each temperature, and leave out anharmonicity and thermal expansion.", "An instability between the calculated wavevectors could be missed, as could a weak one to a uniform strain.", "The Debye temperature is that of a Debye spectrum with the same mean frequency, and can lie far from the usual one, which rests on the sound waves.", "The dispersion's lines are in the reciprocal axes of the conventional cell, and run from Γ up to the wave that doubles the primitive cell. A point with * is interpolated, which is least sure for the lowest branches, and can make a real mode imaginary. At ζ = 0 the longitudinal modes have their shift for that direction.", "The remaining notes are on the crystal's structure and ground state.", "The gap in r²SCAN is typically 20 to 30% too narrow, by our tests."], "caution": "Some of these results are doubtful; see the notes after them.", "values": {"has_imaginary_modes": null, "highest_frequency_cm-1": 1564, "optical_frequencies_at_gamma_cm-1": [61, 61, 76, 84, 93, 93, 96, 97, 97, 113, 113, 122, 157, 157, 247, 279, 279, 303, 303, 317, 338, 446, 446, 498, 498, 598, 676, 1397, 1397, 1399, 1399, 1551, 1564], "frequencies_at_zone_boundary_cm-1": {"M": [7, 47, 53, 58, 68, 73, 76, 79, 82, 88, 90, 94, 97, 116, 128, 165, 167, 245, 267, 307, 395, 395, 398, 400, 411, 436, 520, 536, 624, 641, 1394, 1399, 1447, 1459, 1529, 1531], "A": [34, 34, 34, 34, 82, 82, 92, 92, 92, 92, 110, 110, 139, 139, 139, 139, 194, 194, 288, 288, 288, 288, 328, 328, 472, 472, 472, 472, 663, 663, 1400, 1400, 1400, 1400, 1555, 1555], "L": [48, 48, 67, 67, 75, 75, 78, 78, 88, 88, 90, 90, 145, 145, 153, 153, 181, 181, 284, 284, 385, 385, 385, 385, 476, 476, 514, 514, 629, 629, 1399, 1399, 1454, 1454, 1525, 1525]}, "dispersion_cm-1": {"(ζ, 0, 0)": {"ζ = 0": [0, 0, 0, 61, 61, 76, 84, 93, 96, 97, 97, 100, 113, 113, 122, 157, 157, 247, 279, 303, 303, 317, 338, 402, 446, 446, 498, 498, 598, 676, 1397, 1397, 1399, 1424, 1551, 1564], "ζ = 1/4*": [12, 33, 54, 60, 67, 69, 84, 87, 88, 93, 93, 99, 103, 115, 122, 161, 162, 246, 267, 300, 346, 361, 374, 408, 426, 435, 512, 525, 602, 665, 1395, 1399, 1419, 1440, 1540, 1552], "ζ = 1/2": [7, 47, 53, 58, 68, 73, 76, 79, 82, 88, 90, 94, 97, 116, 128, 165, 167, 245, 267, 307, 395, 395, 398, 400, 411, 436, 520, 536, 624, 641, 1394, 1399, 1447, 1459, 1529, 1531]}, "(ζ, ζ, 0)": {"ζ = 0": [0, 0, 0, 61, 61, 76, 84, 93, 96, 97, 97, 100, 113, 113, 122, 157, 157, 247, 279, 303, 303, 317, 338, 402, 446, 446, 498, 498, 598, 676, 1397, 1397, 1399, 1424, 1551, 1564], "ζ = 1/3*": [26, 51, 51, 52, 65, 65, 69, 78, 78, 89, 89, 90, 101, 124, 124, 167, 167, 244, 275, 326, 391, 391, 407, 407, 420, 461, 461, 574, 628, 628, 1395, 1395, 1454, 1472, 1522, 1522], "ζ = 1/2": [7, 47, 53, 58, 68, 73, 76, 79, 82, 88, 90, 94, 97, 116, 128, 165, 167, 245, 267, 307, 395, 395, 398, 400, 411, 436, 520, 536, 624, 641, 1394, 1399, 1447, 1459, 1529, 1531]}, "(0, 0, ζ)": {"ζ = 0": [0, 0, 0, 61, 61, 76, 93, 93, 96, 97, 97, 113, 113, 114, 135, 157, 157, 247, 279, 279, 303, 303, 317, 338, 446, 446, 498, 498, 650, 676, 1397, 1397, 1399, 1399, 1551, 1564], "ζ = 1/4*": [15, 15, 52, 53, 53, 89, 92, 92, 94, 94, 94, 121, 123, 123, 148, 152, 152, 233, 281, 281, 298, 298, 320, 335, 453, 453, 490, 490, 654, 672, 1398, 1398, 1399, 1399, 1552, 1561], "ζ = 1/2": [34, 34, 34, 34, 82, 82, 92, 92, 92, 92, 110, 110, 139, 139, 139, 139, 194, 194, 288, 288, 288, 288, 328, 328, 472, 472, 472, 472, 663, 663, 1400, 1400, 1400, 1400, 1555, 1555]}}, "density_of_states": {"bin_width_cm-1": 100, "percent_of_modes": [33, 15, 7, 11, 8, 4, 6, 0, 0, 0, 0, 0, 0, 6, 6, 6]}, "mean_frequency_cm-1": 439, "mean_frequency_by_element_cm-1": {"Na": 156, "Ba": 81, "Pd": 81, "H": 773}, "debye_temperature_of_the_mean_frequency_K": 843, "widest_gap_cm-1": 718, "branch_groups": [{"branches": 18, "range_cm-1": [0, 247], "kinetic_energy_percent": {"Ba": 33, "Pd": 33, "Na": 32}}, {"branches": 10, "range_cm-1": [266, 574], "kinetic_energy_percent": {"H": 98}}, {"branches": 2, "range_cm-1": [598, 676], "kinetic_energy_percent": {"H": 99}}, {"branches": 4, "range_cm-1": [1394, 1472], "kinetic_energy_percent": {"H": 99}}, {"branches": 2, "range_cm-1": [1517, 1564], "kinetic_energy_percent": {"H": 100}}], "zero_point_energy_meV_per_atom": 81.7, "vibrational_free_energy_meV_per_atom": {"50 K": 81, "100 K": 77, "200 K": 61, "298 K": 37, "600 K": -71, "1000 K": -266}, "vibrational_entropy_J_per_K_mol_atoms": {"50 K": 4.4, "100 K": 10.7, "200 K": 20.1, "298 K": 26.9, "600 K": 40.8, "1000 K": 52.3}, "isochoric_heat_capacity_J_per_K_mol_atoms": {"50 K": 6.9, "100 K": 11.3, "200 K": 15.8, "298 K": 18.1, "600 K": 21.6, "1000 K": 23.4}, "isochoric_specific_heat_at_298_K_J_per_g_K": 0.404, "mean_on_site_force_constant_N_per_m": {"Na": 40, "Ba": 62, "Pd": 103, "H": 50}, "rms_displacement_along_one_axis_at_298_K_Å": null, "rms_displacement_along_one_axis_at_0_K_Å": null, "rms_displacement_by_axis_at_298_K_Å": null}, "structure": {"cell": {"a": 6.066, "c": 6.055}, "sites": [["Na", "2a", 0, 0, 0], ["Ba", "2c", "1/3", "2/3", 0.25], ["Pd", "2d", "1/3", "2/3", 0.75], ["H", "6h", 0.8312, 0.6624, 0.25]], "relaxed_in": "r²SCAN", "starting_structure": "a calculated one from the Materials Project"}, "ground_state": {"method": "r²SCAN", "program": "our DFT code", "energy_above_hull_meV_per_atom": 0, "magnetic_order": "none"}, "repeats": [{"of": "harmonic phonons", "report": ["Where the record gives no value, any figure that this repeat has for it isn't a value either.", "VASP repeated the harmonic phonons with r²SCAN, on our DFT code's structure, at all its wavevectors. The Born charges and ε∞ are our DFT code's.", "Stability of the harmonic phonons in r²SCAN: not settled. The lowest mode is 9i cm⁻¹ at M. That is within the calculation's noise of zero. It has 46% of its kinetic energy on Na, 28% on Ba and 20% on Pd, and moves the atoms mostly along c. H moves furthest.", "At Γ the optical modes are at 61 (×2), 76, 84, 93 (×2), 96, 97 (×2), 114 (×2), 122, 157 (×2), 248, 283 (×2), 305 (×2), 318, 340, 445 (×2), 497 (×2), 599, 675, 1401 (×2), 1404 (×2), 1554 and 1567 cm⁻¹. That is without the field of a longitudinal wave, which raises no mode above the highest. No mode elsewhere is higher.", "On the zone's boundary, where a wave doubles the cell, the lowest mode at each point is 9i cm⁻¹ at M, 35 cm⁻¹ at A and 48 cm⁻¹ at L.", "The following don't count as values, since they need every mode to be real, which is in doubt. With every imaginary mode taken as a real one of the same size, the sums over the zone give a mean frequency of 441 cm⁻¹, a zero-point energy of 81.9 meV per atom, and at 298 K an entropy of 26.9 and a heat capacity of 18.1 J/(K·mol of atoms). The lowest gap in the spectrum runs from 248 to 271 cm⁻¹.", "For this check both codes moved the atoms by about 0.025 Å, and not the first run's 0.003, so our test by energy that the electrons kept their state is looser. VASP's energy at rest isn't tested, since the codes' energies can't be compared.", "The check's own error could give a mode as weak as its 9i cm⁻¹ at M.", "VASP repeated the forces on our DFT code's structure."], "run_times": {"this_calculation": ["Our DFT code, r²SCAN single point, 24 runs: from 11 s (12 atoms, 6×6×6 k-mesh) to 25 s (24 atoms, 108 k-points) on 16 vCPUs (AMD EPYC), summing to 6.6 min.", "phonopy, phonon spectrum and thermal properties from given force constants (12 atoms): 3 s on 4 vCPUs (AMD EPYC)."]}}], "notes_on_the_results": {"notes": ["The mode of 7 cm⁻¹ at M is within the calculation's noise of zero, and so might be imaginary.", "The optical frequencies at Γ are without the shift of the longitudinal modes, which takes none above the highest.", "The zone's boundary is listed only where a wave doubles the cell. The softest mode there has 48% of its kinetic energy on Na, 26% on Ba and 19% on Pd, and moves the atoms mostly along c. H moves furthest.", "A mode at Γ or on the zone's boundary is too soft, beside the calculation's noise, to be sure of its frequency or that it's real, so the displacements are unsettled and may be far off, and the sums at 50 to 200 K are less sure than the rest."]}, "run_times": {"this_property": ["Our DFT code, r²SCAN single point (12 atoms, 6×6×6 k-mesh): 15 s on 4 vCPUs (AMD EPYC).", "Our DFT code, r²SCAN single point, 24 runs: from 8 s (12 atoms, 6×6×6 k-mesh) to 23 s (24 atoms, 108 k-points) on 16 vCPUs (AMD EPYC), summing to 6.6 min.", "Our DFT code, r²SCAN DFPT permittivity and Born charges with their ground state (12 atoms, 5×5×5 k-mesh, further k-points of its own for the field's response): 14 s on 16 vCPUs (AMD EPYC).", "phonopy, phonon spectrum and thermal properties from given force constants (12 atoms): 2 s on 4 vCPUs (AMD EPYC).", "phonopy, phonon density of states from given force constants (12 atoms): 2 s on 4 vCPUs (AMD EPYC).", "phonopy, phonon dispersion from given force constants (12 atoms): 2 s on 4 vCPUs (AMD EPYC).", "Together these used 1.8 vCPU-hours."]}}